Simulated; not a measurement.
{"formula": "InGaSiF6", "space_group": "P3m1", "property": "infrared spectrum", "method": {"name": "r²SCAN, from the harmonic vibrations at Γ and the Born charges", "program": "dft", "known_error": "In our tests of r²SCAN on 200 measured infrared and Raman lines of 41 crystals, half of the frequencies were within 1.6% and nine in ten within 7%, soft ones worst, but no intensity was compared with a measurement."}, "notes": ["By symmetry, the optical modes are 6A1 + 8E, seen in both Raman and infrared spectra; and 2A2, seen in neither.", "Only a few kinds of bond are examined in naming a mode's motion, so it may also stretch others.", "The lines are at their harmonic, transverse frequencies. Stability away from Γ wasn't calculated. Intensities are areas, averaged over directions and for a mole of the formula as it's written. A relative one has the largest as 100, and is null where symmetry forbids the line. Brackets give the direction of the field that is absorbed. Only the main shares of the kinetic energy are given.", "The remaining notes are on the crystal's structure and ground state.", "The gap of a halide in r²SCAN is typically 25 to 35% too narrow, by our tests."], "caution": "Some of these results are doubtful; see the notes after them.", "structure": {"cell": {"a": 5.654, "c": 5.002}, "sites": [["In", "1a", 0, 0, 0], ["Ga", "1b", "1/3", "2/3", 0.4534], ["Si", "1c", "2/3", "1/3", 0.5932], ["F", "3d", 0.5236, 0.4764, 0.7876], ["F", "3d", 0.8091, 0.1909, 0.401]], "relaxed_in": "r²SCAN", "starting_structure": "a calculated one from the Alexandria database"}, "values": {"infrared_active_lines": 14, "strongest_line_cm-1": 699, "its_intensity_km_per_mol": 1589, "total_intensity_km_per_mol": 3299, "highest_polar_longitudinal_frequency_cm-1": 775, "lines": [{"frequency_cm-1": 43, "symmetry": "E (⊥ c)", "relative_intensity": 27, "raman_active": true, "kinetic_energy": "F 52%, In 41%"}, {"frequency_cm-1": 54, "symmetry": "E (⊥ c)", "relative_intensity": 0, "raman_active": true, "kinetic_energy": "F 83%", "motion": "turns SiF₆ groups"}, {"frequency_cm-1": 55, "symmetry": "A1 (∥ c)", "relative_intensity": 7, "raman_active": true, "kinetic_energy": "In 56%, F 37%"}, {"frequency_cm-1": 64, "symmetry": "E (⊥ c)", "relative_intensity": 10, "raman_active": true, "kinetic_energy": "Ga 72%, F 17%"}, {"frequency_cm-1": 77, "symmetry": "A2", "relative_intensity": null, "raman_active": false, "kinetic_energy": "F 100%", "motion": "turns SiF₆ groups"}, {"frequency_cm-1": 78, "symmetry": "A1 (∥ c)", "relative_intensity": 1, "raman_active": true, "kinetic_energy": "Ga 78%"}, {"frequency_cm-1": 247, "symmetry": "E (⊥ c)", "relative_intensity": 0, "raman_active": true, "kinetic_energy": "F 100%", "motion": "bends SiF₆ groups"}, {"frequency_cm-1": 269, "symmetry": "A2", "relative_intensity": null, "raman_active": false, "kinetic_energy": "F 100%", "motion": "bends SiF₆ groups"}, {"frequency_cm-1": 368, "symmetry": "E (⊥ c)", "relative_intensity": 0, "raman_active": true, "kinetic_energy": "F 100%", "motion": "bends SiF₆ groups"}, {"frequency_cm-1": 379, "symmetry": "A1 (∥ c)", "relative_intensity": 0, "raman_active": true, "kinetic_energy": "F 99%", "motion": "bends SiF₆ groups"}, {"frequency_cm-1": 449, "symmetry": "A1 (∥ c)", "relative_intensity": 5, "raman_active": true, "kinetic_energy": "F 82%, Si 17%", "motion": "bends SiF₆ groups"}, {"frequency_cm-1": 453, "symmetry": "E (⊥ c)", "relative_intensity": 2, "raman_active": true, "kinetic_energy": "F 99%", "motion": "stretches Si–F antisymmetrically"}, {"frequency_cm-1": 460, "symmetry": "E (⊥ c)", "relative_intensity": 16, "raman_active": true, "kinetic_energy": "F 77%, Si 22%", "motion": "bends SiF₆ groups"}, {"frequency_cm-1": 639, "symmetry": "A1 (∥ c)", "relative_intensity": 0, "raman_active": true, "kinetic_energy": "F 99%", "motion": "stretches Si–F symmetrically"}, {"frequency_cm-1": 686, "symmetry": "A1 (∥ c)", "relative_intensity": 39, "raman_active": true, "kinetic_energy": "Si 60%, F 39%", "motion": "stretches Si–F antisymmetrically"}, {"frequency_cm-1": 699, "symmetry": "E (⊥ c)", "relative_intensity": 100, "raman_active": true, "kinetic_energy": "Si 62%, F 38%", "motion": "stretches Si–F antisymmetrically"}]}, "ground_state": {"method": "r²SCAN", "program": "dft", "energy_above_hull_meV_per_atom": 71, "magnetic_order": "none"}, "notes_on_the_results": {"notes": ["The Born charges, as means over directions and each element's atoms, are 1.90 for In, 1.88 for Ga, 3.77 for Si and −1.26 for F. A line's dipole needn't follow from the mean Born charges, since their principal values run from −1.75 to −0.71 for F.", "The polar mode at 43 cm⁻¹ is so soft that a small error in the forces would move it far."]}, "run_times": {"this_property": ["r²SCAN DFPT Γ-point phonons, permittivity and Born charges with their ground state (9 atoms, 80 k-points, further k-points of its own for the field's response): 14 s on 16 vCPUs (AMD EPYC)."]}}